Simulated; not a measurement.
{"material": "amorphous SiO₂/largely crystalline HfO₂ with an oxide layer of 75% B and 25% Ga", "family": "dipole layers between amorphous silica and largely crystalline hafnia", "design": {"dopant": "B", "codopant": "Ga", "share": 25}, "added_cations_1e14_per_cm2": {"B": 5.44, "Ga": 1.81}, "method": "Learned potentials made this structure. NEP89 quenched the two films, and PET-MAD relaxed them, and then, with every mass set to 25 u, melted the middle of the stack at 5000 K, held it at 3200 K for 4.5 ps, cooled it to 1400 K in 9 ps and then to 100 K, and relaxed it. r²SCAN at 500 eV (PAW, Γ point, dipole correction) then relaxed it for up to 12 steps, towards 0.12 eV/Å. Atoms tagged 0 stayed where the potentials put them, and those tagged 2 moved as one body. The undoped stacks' and crystalline oxides' values were calculated beforehand in the DFT code, with the same PAW files. A threshold shift is the vacuum step of a blank, which is the same stack with a layer of HfO₂, less this stack's.", "check_against_measurements": "This method missed its check: for six elements, differences between mean shifts were 0.32 V off, where 0.25 was allowed and predicting no change gives 0.44. That supports a large change's direction, and not its size. The other quantities are unchecked. No measured shift was compared for B. No measured shift was compared for Ga.", "limits": "There is no silicon channel, gate metal or fixed charge, and the layer was put at the interface by hand. The potentials have no explicit long-range electrostatics. PET-MAD's energies favour large dipoles more than r²SCAN's do, so it probably exaggerates differences between layers. The slab's free faces can set its gap. The melt's height is fixed by an assumed volume for each oxide, which the added thickness mostly repeats.", "note": "This is one small glass. Its step scatters from glass to glass by 0.6 to 1.2 V, depending on the layer, so only the mean of many is a prediction. A state's shares are as the DFT code divides it among the atoms, and another division would give other shares.", "zero_of_the_shifts": "The blank only adds HfO₂ to HfO₂, which should shift nothing, yet its vacuum step lies 0.26 ± 0.05 V from that of the stack with no layer, for an unknown cause. So the zero of these shifts is unsure by about that much, and those from the blank were mostly more negative than the measured ones.", "threshold_shift_of_all_cells_V": {"mean": 0.026, "standard_error": 0.08, "cells": 128, "mean_from_the_stack_with_no_layer": 0.29}, "r2SCAN": {"vacuum_step_hafnia_less_silica_eV": 0.268, "slab_gap_eV": 3.732, "highest_filled_state_shares": {"O": 0.96, "Si": 0.0, "Hf": 0.04, "B": 0.0, "Ga": 0.0}, "lowest_empty_state_shares": {"O": 0.65, "Si": 0.23, "Hf": 0.04, "B": 0.01, "Ga": 0.07}, "threshold_shift_V": -2.09, "largest_force_left_eV_per_angstrom": 0.065, "dopants": {"B": {"effective_coordination_number": 3.08, "oxygen_bond_angstrom": 1.381, "share_of_its_oxygens_on_Si": 0.24, "share_of_its_oxygens_on_Hf": 0.65}, "Ga": {"effective_coordination_number": 3.82, "oxygen_bond_angstrom": 1.863, "share_of_its_oxygens_on_Si": 0.38, "share_of_its_oxygens_on_Hf": 0.38}}, "Si_O_Si_bridges": 43, "oxygens_on_one_Si": 10, "O_O_bonds": 0}, "structure_from_the_learned_potentials": {"cell_angstrom": [10.5, 10.5, 28.0], "elements": "O O Si O O O O O O Si Si Si Si O O Si O Si O O O Si Si O O Si O O Si O O O O Si O Si Si O O Si O O O O O O O O Si O O O Si O O O O Si Si Si Si O Si Si O O O O O Si O O Hf O O Hf O Hf Hf O O O Hf Hf O O Hf O Hf O Hf O O O Hf O Hf O O O O O Hf O O O O O O O O O O O O O O O O Hf O O Hf Hf O O O Hf O O Hf Hf O O O Hf O O Hf Hf O Hf Hf Hf O B O B Ga O B O O B O O O O O Ga B O B O", "tags": "11001001010010001110111011101010100111100110100101100101011000010011101021212121212121112222221211111221222211121111211111121122221122221221212211111111111111111111", "positions_angstrom": [[0.583, 2.707, 13.844], [4.473, 8.483, 9.652], [0.344, 5.976, 5.941], [9.718, 9.804, 5.13], [4.093, 2.939, 10.077], [4.152, 6.838, 7.628], [7.251, 0.693, 5.014], [8.68, 4.19, 11.204], [0.529, 8.757, 7.248], [7.037, 10.2, 11.095], [0.458, 9.596, 8.62], [3.5, 6.407, 6.201], [5.724, 5.17, 12.197], [6.832, 5.11, 6.491], [0.654, 3.058, 7.673], [5.507, 4.121, 6.359], [6.982, 10.387, 9.494], [9.404, 8.335, 10.972], [8.07, 5.133, 8.969], [6.113, 8.684, 7.634], [1.575, 2.224, 10.037], [5.392, 3.674, 9.512], [8.725, 5.511, 12.116], [4.323, 5.068, 5.744], [2.082, 6.767, 11.08], [1.779, 8.346, 11.068], [5.636, 3.694, 12.916], [5.189, 3.599, 7.867], [0.411, 2.117, 8.945], [5.562, 2.706, 5.487], [9.059, 7.617, 13.959], [8.28, 10.356, 7.217], [7.611, 0.988, 11.876], [6.818, 10.139, 7.9], [4.544, 0.043, 5.097], [3.064, 1.809, 10.533], [5.834, 2.909, 14.336], [5.537, 9.881, 11.615], [9.665, 9.013, 9.505], [5.759, 1.071, 5.651], [3.595, 9.379, 7.248], [4.683, 6.236, 13.007], [6.839, 2.95, 9.722], [9.48, 6.137, 6.871], [2.977, 1.63, 12.116], [8.721, 3.647, 7.221], [3.735, 7.748, 5.239], [1.642, 9.023, 9.598], [0.486, 8.895, 5.614], [9.438, 2.499, 9.5], [9.308, 6.738, 11.201], [1.92, 6.02, 6.419], [4.563, 8.34, 8.052], [8.606, 2.519, 13.322], [1.916, 9.595, 5.169], [5.439, 4.979, 10.586], [0.292, 7.362, 5.045], [4.186, 9.625, 10.767], [8.299, 3.662, 9.755], [8.717, 0.44, 5.746], [3.476, 9.358, 5.62], [0.119, 4.393, 5.462], [10.071, 3.192, 6.456], [9.698, 3.477, 14.064], [9.642, 1.796, 5.744], [0.574, 0.648, 8.244], [3.029, 9.098, 11.786], [3.666, 0.424, 9.955], [3.065, 3.589, 18.925], [8.234, 5.179, 7.358], [8.045, 8.997, 11.511], [5.866, 0.78, 7.247], [6.618, 5.974, 21.46], [1.67, 7.152, 13.745], [4.869, 7.088, 21.169], [5.075, 7.104, 15.036], [6.617, 4.601, 22.932], [4.956, 4.659, 18.89], [1.37, 3.31, 22.56], [6.564, 0.702, 19.359], [3.12, 4.601, 22.93], [6.306, 3.492, 18.189], [8.369, 8.561, 22.555], [4.837, 10.241, 18.71], [1.372, 9.816, 20.973], [5.117, 8.973, 14.945], [10.119, 6.756, 17.675], [4.676, 0.653, 16.712], [3.118, 5.974, 21.457], [3.118, 9.851, 22.932], [10.119, 0.728, 21.456], [10.119, 4.604, 22.932], [3.119, 2.16, 22.986], [6.619, 7.41, 22.984], [1.448, 9.975, 18.743], [1.37, 4.565, 20.976], [2.496, 2.557, 13.724], [6.223, 9.146, 17.518], [9.63, 4.969, 13.352], [6.632, 1.449, 14.042], [5.039, 6.415, 17.022], [8.367, 4.566, 20.977], [8.369, 3.31, 22.559], [10.103, 5.701, 19.367], [10.119, 2.162, 22.984], [3.118, 7.41, 22.982], [4.869, 1.839, 21.169], [10.119, 7.413, 22.983], [9.404, 3.603, 15.614], [7.168, 5.843, 12.498], [8.336, 5.654, 17.203], [8.367, 9.815, 20.972], [1.104, 7.979, 18.47], [10.168, 0.387, 19.246], [0.648, 7.329, 15.808], [3.094, 0.608, 19.304], [8.368, 7.09, 21.168], [3.001, 6.795, 15.656], [6.392, 6.116, 19.295], [7.923, 3.712, 16.934], [7.103, 7.184, 15.34], [3.454, 2.65, 16.845], [6.452, 10.339, 15.89], [6.618, 0.725, 21.459], [1.344, 2.356, 17.971], [3.391, 6.042, 19.344], [10.118, 9.854, 22.925], [1.37, 8.56, 22.556], [4.868, 9.812, 20.975], [1.37, 1.842, 21.169], [8.43, 1.237, 18.725], [0.804, 4.061, 18.956], [4.87, 4.563, 20.974], [6.62, 2.16, 22.985], [6.62, 9.851, 22.931], [4.869, 8.558, 22.558], [3.525, 8.783, 18.317], [8.369, 1.841, 21.168], [3.118, 0.725, 21.46], [2.807, 7.003, 17.794], [1.368, 7.09, 21.167], [7.008, 7.159, 17.705], [10.118, 5.976, 21.46], [4.87, 3.309, 22.558], [9.235, 3.052, 18.486], [3.796, 1.567, 16.03], [4.389, 2.288, 14.776], [1.631, 10.493, 15.516], [0.172, 8.431, 13.999], [1.397, 10.167, 16.794], [8.047, 8.065, 14.751], [0.993, 9.973, 14.429], [7.72, 1.227, 16.873], [2.646, 2.736, 17.924], [7.942, 9.389, 15.011], [0.309, 8.699, 11.856], [8.727, 8.106, 17.949], [2.72, 4.394, 13.201], [6.542, 3.816, 15.409], [2.736, 6.049, 12.603], [1.773, 7.02, 15.116], [1.351, 5.387, 17.577], [7.669, 1.614, 13.074], [2.622, 0.972, 15.25]]}, "structure_after_r2SCAN": {"cell_angstrom": [10.5, 10.5, 28.0], "elements": "O O Si O O O O O O Si Si Si Si O O Si O Si O O O Si Si O O Si O O Si O O O O Si O Si Si O O Si O O O O O O O O Si O O O Si O O O O Si Si Si Si O Si Si O O O O O Si O O Hf O O Hf O Hf Hf O O O Hf Hf O O Hf O Hf O Hf O O O Hf O Hf O O O O O Hf O O O O O O O O O O O O O O O O Hf O O Hf Hf O O O Hf O O Hf Hf O O O Hf O O Hf Hf O Hf Hf Hf O B O B Ga O B O O B O O O O O Ga B O B O", "tags": "11001001010010001110111011101010100111100110100101100101011000010011101021212121212121112222221211111221222211121111211111121122221122221221212211111111111111111111", "positions_angstrom": [[0.578, 2.898, 13.669], [4.478, 8.521, 9.647], [0.344, 5.976, 5.941], [9.718, 9.804, 5.13], [4.089, 3.036, 10.082], [4.152, 6.838, 7.628], [7.251, 0.693, 5.014], [8.732, 4.276, 11.177], [0.529, 8.757, 7.248], [7.052, 10.278, 11.094], [0.458, 9.596, 8.62], [3.5, 6.407, 6.201], [5.72, 5.368, 12.067], [6.832, 5.11, 6.491], [0.654, 3.058, 7.673], [5.507, 4.121, 6.359], [6.988, 10.426, 9.483], [9.428, 8.429, 10.974], [8.071, 5.154, 8.958], [6.113, 8.684, 7.634], [1.596, 2.232, 10.011], [5.394, 3.746, 9.504], [8.732, 5.628, 12.048], [4.323, 5.068, 5.744], [2.07, 6.874, 10.991], [1.787, 8.448, 11.038], [5.652, 3.897, 12.777], [5.189, 3.599, 7.867], [0.413, 2.116, 8.946], [5.562, 2.706, 5.487], [9.136, 7.914, 13.909], [8.28, 10.356, 7.217], [7.606, 1.081, 11.86], [6.818, 10.139, 7.9], [4.544, 0.043, 5.097], [3.095, 1.866, 10.512], [5.839, 3.176, 14.228], [5.558, 9.93, 11.601], [9.664, 9.044, 9.48], [5.759, 1.071, 5.651], [3.595, 9.379, 7.248], [4.698, 6.448, 12.856], [6.832, 3.012, 9.757], [9.48, 6.137, 6.871], [3.013, 1.695, 12.093], [8.721, 3.647, 7.221], [3.735, 7.748, 5.239], [1.676, 9.1, 9.562], [0.486, 8.895, 5.614], [9.444, 2.522, 9.508], [9.366, 6.833, 11.154], [1.92, 6.02, 6.419], [4.563, 8.34, 8.052], [8.592, 2.654, 13.284], [1.916, 9.595, 5.169], [5.435, 5.123, 10.462], [0.292, 7.362, 5.045], [4.212, 9.688, 10.746], [8.309, 3.691, 9.766], [8.717, 0.44, 5.746], [3.476, 9.358, 5.62], [0.119, 4.393, 5.462], [10.071, 3.192, 6.456], [9.693, 3.627, 13.998], [9.642, 1.796, 5.744], [0.574, 0.648, 8.244], [3.04, 9.191, 11.755], [3.733, 0.498, 9.924], [3.081, 4.01, 18.834], [8.234, 5.179, 7.358], [8.07, 9.088, 11.505], [5.866, 0.78, 7.247], [6.648, 6.422, 21.328], [1.697, 7.342, 13.625], [4.899, 7.535, 21.037], [5.121, 7.386, 14.909], [6.646, 5.048, 22.8], [4.977, 5.085, 18.758], [1.4, 3.758, 22.428], [6.572, 1.121, 19.229], [3.15, 5.049, 22.799], [6.303, 3.917, 18.025], [8.399, 9.008, 22.424], [4.861, 10.625, 18.625], [1.401, 10.263, 20.841], [5.127, 9.243, 14.867], [10.15, 7.131, 17.541], [4.723, 0.998, 16.592], [3.148, 6.422, 21.325], [3.148, 10.298, 22.8], [10.149, 1.175, 21.324], [10.149, 5.051, 22.801], [3.149, 2.608, 22.855], [6.649, 7.858, 22.853], [1.486, 10.348, 18.643], [1.4, 5.012, 20.844], [2.491, 2.737, 13.621], [6.237, 9.486, 17.445], [9.576, 5.136, 13.329], [6.569, 1.677, 13.96], [5.102, 6.747, 16.887], [8.397, 5.013, 20.845], [8.399, 3.758, 22.428], [10.134, 6.097, 19.225], [10.149, 2.61, 22.852], [3.148, 7.857, 22.85], [4.899, 2.286, 21.037], [10.149, 7.861, 22.852], [9.463, 3.766, 15.554], [7.175, 6.024, 12.339], [8.387, 6.001, 17.044], [8.397, 10.262, 20.84], [1.111, 8.356, 18.353], [10.223, 0.783, 19.122], [0.752, 7.707, 15.692], [3.131, 1.034, 19.167], [8.398, 7.537, 21.036], [3.064, 7.074, 15.527], [6.432, 6.529, 19.168], [7.956, 4.064, 16.828], [7.137, 7.498, 15.185], [3.526, 2.995, 16.803], [6.482, 10.654, 15.811], [6.648, 1.172, 21.327], [1.371, 2.775, 17.862], [3.417, 6.485, 19.194], [10.148, 10.301, 22.794], [1.4, 9.008, 22.424], [4.898, 10.26, 20.843], [1.4, 2.289, 21.037], [8.464, 1.571, 18.613], [0.864, 4.47, 18.852], [4.9, 5.01, 20.842], [6.65, 2.608, 22.853], [6.649, 10.299, 22.799], [4.899, 9.006, 22.426], [3.498, 9.21, 18.176], [8.398, 2.289, 21.036], [3.148, 1.172, 21.328], [2.812, 7.42, 17.652], [1.398, 7.538, 21.035], [7.042, 7.512, 17.559], [10.148, 6.423, 21.328], [4.9, 3.757, 22.426], [9.209, 3.396, 18.369], [3.831, 1.926, 15.964], [4.379, 2.642, 14.701], [1.634, 10.825, 15.437], [0.237, 8.731, 13.972], [1.302, 10.526, 16.691], [8.075, 8.39, 14.618], [1.104, 10.272, 14.298], [7.745, 1.525, 16.764], [2.682, 3.125, 17.846], [7.933, 9.721, 14.821], [0.332, 8.854, 11.804], [8.755, 8.484, 17.738], [2.754, 4.55, 13.058], [6.614, 4.099, 15.238], [2.764, 6.216, 12.519], [1.845, 7.294, 14.987], [1.38, 5.774, 17.437], [7.642, 1.768, 13.03], [2.625, 1.318, 15.228]]}, "run_times": ["melt and quench of 2 cells with the learned potential PET-MAD, 64 runs (164 atoms): 2,203 to 5,410 s each on 4 vCPUs (AMD EPYC, Intel Xeon).", "r²SCAN relaxation, 128 runs (164 atoms): 99 to 746 s each on 16 vCPUs (AMD EPYC, Intel Xeon).", "HSE06 single point, 4 runs (164 atoms): 382 to 985 s each on 16 vCPUs (AMD EPYC, Intel Xeon)."]}